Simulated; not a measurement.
{"formula": "La3Rh7Sb4", "space_group": "C2/m", "property": "orbital make-up of the electronic states", "method": {"name": "r²SCAN, with Löwdin's projections of the states", "program": "our DFT code", "known_error": "In our tests on 61 crystals, our DFT code and VASP agreed within 0.05 eV on a centre and 1 point on a share nine times in ten, but another choice of orbitals often changes a share by 10 to 60% of itself, and typically moves a centre by 0.1 eV, or by 0.3 for an early metal's d and 0.7 for a metal's p."}, "notes": ["Our DFT code projects the states on free atoms' orbitals, made orthogonal by Löwdin's method, and our own script averages over energy, so counts and shares are approximate.", "A shell's centre is the mean energy of the middle 80% of its filled states, over all its element's atoms, and its marks are the means around their 10% and 90% points. Its count includes its share of the bonds, so a formally empty shell has one too.", "Energies are from the Fermi level, and states are counted down to −12 eV, or −17 for La 5d, Sb 5s and Sb 5p. A shell may have gaps between its marks, so its centre is a mean and needn't be a level. Weight in a distant band can pull a mark far out, and the centre too.", "Densities of states are of both spins, and are converged to about 5%, except beside narrow peaks and in dips. Those at the Fermi level are averaged over about 0.1 eV, so beside a steep edge they take in its tail.", "The rest of the states lies in shells that aren't named, such as most elements' outer s, or in no orbital, as between the atoms. Most metals' empty p shells aren't projected on, so their neighbours' counts and shares take in part of that weight.", "The d shell of La is wide enough to take in part of the neighbours' states, so its weight in the filled states and at the Fermi level can be too high.", "The f shell of La is empty in the free atom, so its count is mixed in from other states, and its weight in the filled states and at the Fermi level depends much on the projection.", "These states are calculated without spin–orbit coupling, which would split Sb 5p."], "structure": {"cell": {"a": 16.384, "b": 4.359, "c": 9.752, "beta": 125.3}, "sites": [["La", "2a", 0, 0, 0], ["La", "4i", 0.336, 0, 0.3251], ["Rh", "2c", 0, 0, 0.5], ["Rh", "4i", 0.1309, 0, 0.8613], ["Rh", "4i", 0.3021, 0, 0.6599], ["Rh", "4i", 0.4982, 0, 0.719], ["Sb", "4i", 0.1181, 0, 0.3892], ["Sb", "4i", 0.3261, 0, 0.9586]], "relaxed_in": "r²SCAN", "starting_structure": "a calculated one from the Alexandria database"}, "values": {"filled_shells": {"La 5d": {"electrons_per_atom": 2.2, "centre_eV": -2.79, "lower_mark_eV": null, "upper_mark_eV": -0.6}, "La 4f": {"electrons_per_atom": 0.2, "centre_eV": -1.93, "lower_mark_eV": -4.3, "upper_mark_eV": -0.4}, "Rh 4d": {"electrons_per_atom": 8.4, "centre_eV": -2.36, "lower_mark_eV": -4.3, "upper_mark_eV": -0.9}, "Sb 5s": {"electrons_per_atom": 1.5, "centre_eV": -10.27, "lower_mark_eV": -10.8, "upper_mark_eV": -6.7}, "Sb 5p": {"electrons_per_atom": 3.3, "centre_eV": -3.89, "lower_mark_eV": -5.4, "upper_mark_eV": -1.0}}, "states_at_the_fermi_level_per_eV_per_atom": 0.53, "mean_states_per_eV_per_atom_in_ranges_from_the_fermi_level": {"−1.5 to 0 eV": 0.93, "−0.3 to 0 eV": 0.49, "0 to 0.3 eV": 0.76, "0 to 1.5 eV": 0.54}, "shares_at_the_fermi_level_percent": {"Rh 4d": 51, "Sb 5p": 20, "La 5d": 15, "La 4f": 3, "Sb 5s": 1, "the rest": 9}, "states_at_the_fermi_level_per_eV_per_atom_of_its_element": {"La 5d": 0.38, "La 4f": 0.065, "Rh 4d": 0.54, "Sb 5s": 0.024, "Sb 5p": 0.37}}, "ground_state": {"method": "r²SCAN", "program": "our DFT code", "energy_above_hull_meV_per_atom": 27, "magnetic_order": "none"}, "notes_on_the_results": {"notes": ["Part of La 5d lies far down, among the s bands, which pull its lower mark down to −7.3 eV, so that isn't given as a value.", "Within 1.5 eV of the Fermi level the density of states, per eV and atom and averaged over about 0.1 eV, is highest (1.63) at the lower end of that range. Within 1.5 eV of the Fermi level it is lowest (0.36) at +1.00 eV."]}, "run_times": {"this_property": ["Our DFT code, r²SCAN single point with density of states (14 atoms, 9×9×9 k-mesh, 17×17×17 k-mesh for the density of states): 9.9 min on 16 vCPUs (Intel Xeon)."]}}